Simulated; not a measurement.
{"material": "amorphous Zr₆₇B₁₉La₁₄", "nominal_atomic_percent": {"B": 19.0, "La": 14.0, "Zr": 67.0}, "how_its_cells_were_made": "The learned potential PET-MAD-S 1.6 cooled 6 melts of about 100 atoms (starting temperature 4000 to 4500 K) at 110 to 120 K/ps, with its pressure corrected to DFT's, to 45% of their starting temperature, and then to 300 K in a few ps. VASP, in r²SCAN at one k-point, without spin, then relaxed each glass's atoms and volume at 0 K. So fast a quench leaves more disorder than a real glass has, and the composition may really crystallise or unmix.", "cells": 6, "density": {"method": "The volume that VASP's r²SCAN gave after the learned potential's quench.", "known_error": "Against 31 measured amorphous metals it was 3% high on average, and its root-mean-square error in a change was 9%.", "g_per_cm3": 6.31}, "resistivity": {"method": "Calculated by the Kubo–Greenwood formula, in r²SCAN without spin, by our plane-wave PAW DFT code, at 500 eV on a shifted 3×3×3 mesh. The formula's delta function is broadened to a half-width of 0.1 eV at 1/e of its height. The cells' conductivities are averaged over the axes and then over the cells. The structure is VASP's relaxed one, with no thermal motion, so the temperature enters only by the Fermi function. Spin–orbit coupling, localisation beyond the cell, and a real sample's impurities, voids and surfaces are left out.", "known_error": "It narrowly missed our bar on 93 measured amorphous metals with under 40% of Mn, Fe and Co. It was about 10% low on average, and the root-mean-square error of the logarithm was 26% (32% among films), against 53% for one constant. By a split made afterwards, the 71 that are based on transition metals give 21% against 28%, with 83% of clearly different pairs in the right order, where our bar is 85%. All ten that measure over 300 µΩ cm came out at 0.4 to 0.7 of that. Only one of the 93 held nitrogen, and none was a boride or phosphide of an early transition metal.", "numerical_tests": "In tests on other cells, a 4×4×4 mesh moved seven resistivities by −2 to +7%. In PBEsol, 200 atoms moved three glasses' by about 1%, and raised a better conductor's by 19%. Our own sum on VASP's matrix elements agreed within 3% in three cells, in r²SCAN and PBEsol.", "cautions": ["Some of these results are doubtful; see the notes after them."], "at_300_k_microohm_cm": 171.0, "its_standard_error_over_the_cells": 4.0, "by_cell_microohm_cm": {"1": 162.0, "2": 175.0, "3": 167.0, "4": 175.0, "5": 162.0, "6": 190.0}, "at_other_broadenings_microohm_cm": {"0.05 eV": 179.0, "0.2 eV": 163.0, "0.4 eV": 156.0}, "notes_on_the_results": {"cautions": ["In cells 2, 3, 4 and 6, the program found no broadening at which the conductivity is level at 300 K.", "Among the checked alloys that were calculated at 100 to 200 µΩ cm, one constant did as well as this method (22%), so a small difference from another such alloy may not be real."]}}, "thermal_conductivity": {"method": "The electrons' part is from the same Kubo–Greenwood sums, in r²SCAN without spin, by our plane-wave PAW DFT code. The vibrations' part is by the harmonic theory of Allen and Feldman, in r²SCAN without spin, by our plane-wave PAW DFT code. That relaxed the atoms of cells 1 and 2 again, and found the force constants by perturbation theory, at 500 eV and Γ with the levels smeared by 0.2 eV. They were interpolated to 4×4×4 wavevectors, and the theory's delta function was given a standard deviation of 0.45 to 0.47 meV. The structure is frozen at every temperature. Anharmonicity and the long free paths of sound waves are left out.", "known_error": "It failed our check on 17 totals from laboratories, with a root-mean-square error of the logarithm of 44%, against 42% for a guess from one resistivity for all. Without one paper's three Fe–Sn films, whose values are indirect, those are 27 and 39%. By a split made afterwards, the seven non-magnetic ones, all bulk glasses of Zr or Pd, give 9 and 15%, but are too few to judge by. The electrons' part has the resistivity's error. In five non-magnetic glasses the vibrations' part was 0.4 to 0.8 of what the measured total leaves after the Wiedemann–Franz law. Only room temperature was compared.", "total_at_300_k_w_per_m_k": 4.72, "electrons_part_at_300_k_w_per_m_k": 4.31, "their_lorenz_number_v2_per_k2": 2.46e-08, "vibrations_part_at_300_k_w_per_m_k": 0.41, "total_by_temperature_w_per_m_k": {"100 K": 1.78, "150 K": 2.53, "200 K": 3.26, "250 K": 3.99, "300 K": 4.72, "400 K": 6.2, "500 K": 7.71, "600 K": 9.24}}, "thermopower": {"method": "The same Kubo–Greenwood sums, in r²SCAN without spin, by our plane-wave PAW DFT code.", "known_error": "It isn't converged in the mesh or the broadening, and halving or doubling that flipped its sign in about a third of 270 alloys. In three papers' nine glasses, eight of them based on Ca or Ga, its sign was right, and its root-mean-square error was 4 µV/K, against 6 for guessing zero. It didn't follow their changes with composition.", "at_300_k_microvolt_per_k": 1.2, "its_standard_error_over_the_cells": 1.0, "at_other_broadenings_microvolt_per_k": {"0.05 eV": 0.2, "0.2 eV": 0.8}}, "density_of_states": {"method": "Our sums over the same levels, in r²SCAN without spin, by our plane-wave PAW DFT code, each broadened by exp(−x²/s²) with s = 0.15 eV, and counting both spins.", "known_error": "It wasn't checked against measurements. A measured Sommerfeld coefficient is larger than the bare one, by the electrons' coupling to vibrations and spins.", "at_the_fermi_level_per_ev_and_atom": 0.94, "bare_sommerfeld_coefficient_mj_per_k2_and_mole_of_atoms": 2.2, "by_depth_below_the_fermi_level_per_ev_and_atom": {"0.5 eV": 1.12, "1 eV": 1.16, "1.5 eV": 1.11, "2 eV": 0.88, "2.5 eV": 0.66, "3 eV": 0.51, "3.5 eV": 0.36, "4 eV": 0.24, "4.5 eV": 0.06, "5 eV": 0.05, "5.5 eV": 0.1, "6 eV": 0.01, "6.5 eV": 0.16, "7 eV": 0.2, "7.5 eV": 0.05, "8 eV": 0.01}}, "thermodynamics": {"method": "Our harmonic sums over the modes of cells 1 and 2, in r²SCAN without spin, by our plane-wave PAW DFT code, at constant volume and with no part for electrons or spins.", "known_error": "They weren't checked against measurements. They leave out anharmonicity, expansion, the glass transition and the configurational entropy.", "heat_capacity_j_per_g_k": {"100 K": 0.193, "150 K": 0.232, "200 K": 0.254, "250 K": 0.268, "300 K": 0.276, "400 K": 0.286, "500 K": 0.291, "600 K": 0.294}, "vibrational_entropy_at_300_k_j_per_k_and_mole_of_atoms": 35.8, "zero_point_energy_mev_per_atom": 34.1}, "run_times": ["r²SCAN ground state and Kubo–Greenwood sums in our DFT code, 6 runs (97 to 103 atoms): 307 to 465 s each on 16 vCPUs (AMD EPYC).", "r²SCAN relaxation, perturbation theory and Allen–Feldman sums in our DFT code, 2 runs (97 to 103 atoms): 2,688 to 3,607 s each on 16 vCPUs (AMD EPYC)."]}